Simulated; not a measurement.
{"material": "amorphous SiO₂/largely crystalline HfO₂ with an oxide layer of 75% Al and 25% Lu", "family": "dipole layers between amorphous silica and largely crystalline hafnia", "design": {"dopant": "Al", "codopant": "Lu", "share": 25}, "added_cations_1e14_per_cm2": {"Al": 5.44, "Lu": 1.81}, "method": "Learned potentials made this structure. NEP89 quenched the two films, and PET-MAD relaxed them, and then, with every mass set to 25 u, melted the middle of the stack at 5000 K, held it at 3200 K for 4.5 ps, cooled it to 1400 K in 9 ps and then to 100 K, and relaxed it. r²SCAN at 500 eV (PAW, Γ point, dipole correction) then relaxed it for up to 12 steps, towards 0.12 eV/Å. Atoms tagged 0 stayed where the potentials put them, and those tagged 2 moved as one body. The undoped stacks' and crystalline oxides' values were calculated beforehand in the DFT code, with the same PAW files. A threshold shift is the vacuum step of a blank, which is the same stack with a layer of HfO₂, less this stack's.", "check_against_measurements": "This method missed its check: for six elements, differences between mean shifts were 0.32 V off, where 0.25 was allowed and predicting no change gives 0.44. That supports a large change's direction, and not its size. The other quantities are unchecked. Measured with Al alone, in other stacks: +40 mV for each 10¹⁴/cm² (Suarez-Segovia et al., IEEE Electron Device Letters), and +0.12 V for 0.56 nm of its oxide (Zheng et al., IEEE Transactions on Electron Devices, 2022). No measured shift was compared for Lu.", "limits": "There is no silicon channel, gate metal or fixed charge, and the layer was put at the interface by hand. The potentials have no explicit long-range electrostatics. PET-MAD's energies favour large dipoles more than r²SCAN's do, so it probably exaggerates differences between layers. The slab's free faces can set its gap. The melt's height is fixed by an assumed volume for each oxide, which the added thickness mostly repeats.", "note": "This is one small glass. Its step scatters from glass to glass by 0.6 to 1.2 V, depending on the layer, so only the mean of many is a prediction. A state's shares are as the DFT code divides it among the atoms, and another division would give other shares.", "zero_of_the_shifts": "The blank only adds HfO₂ to HfO₂, which should shift nothing, yet its vacuum step lies 0.26 ± 0.05 V from that of the stack with no layer, for an unknown cause. So the zero of these shifts is unsure by about that much, and those from the blank were mostly more negative than the measured ones. This layer's mean shift is negative from the blank and positive from the stack with no layer, so the calculation doesn't show which way it moves a threshold.", "threshold_shift_of_all_cells_V": {"mean": -0.041, "standard_error": 0.077, "cells": 127, "mean_from_the_stack_with_no_layer": 0.223}, "r2SCAN": {"vacuum_step_hafnia_less_silica_eV": -2.551, "slab_gap_eV": 3.525, "highest_filled_state_shares": {"O": 0.9, "Si": 0.02, "Hf": 0.0, "Al": 0.01, "Lu": 0.06}, "lowest_empty_state_shares": {"O": 0.39, "Si": 0.0, "Hf": 0.6, "Al": 0.0, "Lu": 0.0}, "threshold_shift_V": 1.136, "largest_force_left_eV_per_angstrom": 0.452, "dopants": {"Al": {"effective_coordination_number": 4.04, "oxygen_bond_angstrom": 1.773, "share_of_its_oxygens_on_Si": 0.24, "share_of_its_oxygens_on_Hf": 0.65}, "Lu": {"effective_coordination_number": 4.38, "oxygen_bond_angstrom": 2.139, "share_of_its_oxygens_on_Si": 0.62, "share_of_its_oxygens_on_Hf": 0.25}}, "Si_O_Si_bridges": 43, "oxygens_on_one_Si": 10, "O_O_bonds": 0}, "structure_from_the_learned_potentials": {"cell_angstrom": [10.5, 10.5, 29.0], "elements": "O O O O O Si Si O Si Si Si O Si Si O O O Si O Si Si O O Si Si Si O O O O O Si O O O O O O O O Si O O O Si O O O O O O O O Si O O O Si Si O Si Si Si O Si O Si O O O O O Hf O O O Hf O Hf O O O O O O O Hf O O O Hf Hf O O O O Hf O O O O O O Hf Hf O Hf O Hf O O Hf O O Hf Hf O O Hf O Hf O Hf O Hf O Hf O O Hf O Hf O O Hf O O O O O O O Hf Hf O Al O O Al O Al O O O Lu Al O Al Lu O Al O O O", "tags": "10101100000011110010110100110001001100111010000101011100101101001011011021122222121211221221222121211111111222211122211221121112221212122121121111111111111111111111", "positions_angstrom": [[9.528, 7.722, 10.935], [6.463, 9.793, 5.486], [8.249, 6.066, 12.466], [7.145, 3.904, 5.867], [6.14, 4.587, 12.67], [9.221, 0.906, 9.271], [5.062, 9.721, 6.324], [4.737, 3.018, 6.41], [2.286, 0.317, 6.404], [1.471, 7.931, 7.673], [6.609, 5.971, 8.76], [3.157, 4.156, 8.14], [2.002, 6.374, 11.83], [9.546, 6.194, 11.471], [1.503, 8.244, 9.253], [2.946, 6.055, 13.1], [5.326, 6.929, 8.385], [5.747, 4.28, 6.602], [2.116, 8.0, 11.604], [3.699, 2.698, 7.6], [9.331, 9.198, 11.652], [4.2, 1.644, 11.508], [3.79, 0.089, 5.768], [3.335, 6.763, 14.549], [8.681, 3.822, 6.435], [6.807, 9.943, 8.754], [9.518, 10.227, 10.364], [4.125, 8.42, 10.22], [4.597, 8.189, 6.215], [6.177, 4.528, 8.153], [0.676, 4.201, 8.779], [3.473, 1.548, 10.11], [8.748, 3.639, 8.055], [8.982, 10.395, 5.547], [0.465, 5.974, 12.215], [6.777, 5.699, 10.303], [1.889, 9.407, 7.116], [8.011, 6.479, 8.039], [9.651, 2.312, 9.985], [7.593, 0.837, 9.068], [2.156, 4.188, 9.446], [4.516, 2.015, 8.819], [2.133, 7.816, 14.945], [9.978, 0.842, 7.764], [9.97, 1.032, 6.148], [5.452, 10.163, 7.864], [8.366, 7.775, 5.724], [2.316, 2.715, 10.122], [2.732, 6.909, 7.421], [0.109, 9.538, 12.668], [0.962, 0.732, 5.54], [5.1, 9.595, 12.468], [2.685, 0.034, 10.1], [2.566, 8.892, 10.296], [9.45, 2.54, 5.788], [2.49, 1.681, 7.278], [5.93, 7.288, 12.006], [7.912, 9.303, 6.065], [5.399, 8.645, 11.169], [6.555, 9.133, 10.128], [9.066, 6.73, 6.779], [6.732, 5.834, 11.893], [4.341, 6.862, 7.076], [4.889, 5.607, 6.17], [0.137, 10.436, 13.996], [9.337, 5.275, 6.097], [9.716, 3.801, 9.337], [9.747, 1.248, 13.792], [0.046, 7.358, 7.109], [2.382, 5.424, 10.51], [9.361, 4.99, 10.382], [7.828, 9.237, 7.699], [9.66, 9.462, 21.974], [9.438, 2.508, 19.801], [9.352, 4.272, 17.844], [0.273, 0.712, 21.694], [6.992, 7.712, 23.064], [5.841, 2.462, 23.504], [4.401, 2.46, 21.984], [3.032, 9.453, 23.446], [9.378, 7.604, 17.728], [0.588, 5.962, 23.51], [0.136, 2.526, 15.946], [5.841, 5.965, 23.504], [1.687, 7.347, 17.553], [9.588, 0.671, 17.962], [6.993, 4.212, 23.07], [3.031, 5.957, 23.458], [4.156, 3.982, 17.707], [0.274, 4.21, 21.697], [9.658, 2.462, 21.976], [2.919, 7.762, 19.294], [2.995, 0.71, 21.499], [5.521, 4.21, 21.688], [3.032, 2.452, 23.463], [1.375, 4.278, 17.865], [9.659, 5.962, 21.972], [9.425, 5.992, 19.826], [0.589, 2.459, 23.514], [1.638, 6.042, 19.693], [6.929, 2.218, 19.43], [4.212, 2.606, 19.851], [4.591, 7.717, 17.951], [5.423, 5.854, 17.95], [0.27, 5.999, 18.21], [4.788, 0.974, 17.984], [5.252, 9.554, 17.337], [5.522, 7.708, 21.678], [4.404, 5.958, 21.983], [2.998, 7.698, 21.498], [8.28, 2.466, 23.442], [8.558, 9.903, 16.606], [5.998, 1.695, 13.729], [3.134, 2.592, 15.06], [1.741, 7.707, 23.083], [1.739, 4.207, 23.09], [8.249, 4.212, 21.485], [1.67, 0.355, 14.507], [1.788, 9.059, 16.391], [8.248, 0.716, 21.484], [6.989, 0.713, 23.067], [1.867, 1.238, 17.325], [2.978, 0.724, 19.177], [8.28, 9.463, 23.434], [2.763, 4.214, 19.39], [1.986, 9.511, 18.634], [8.272, 0.689, 19.459], [2.996, 4.2, 21.506], [0.59, 9.46, 23.511], [4.406, 9.458, 21.976], [8.078, 1.095, 15.946], [1.741, 0.708, 23.085], [3.644, 9.727, 16.252], [0.277, 7.713, 21.689], [8.047, 4.154, 19.334], [5.841, 9.462, 23.497], [8.281, 5.966, 23.436], [4.159, 5.846, 19.728], [8.251, 7.71, 21.482], [1.695, 2.366, 19.557], [6.931, 6.075, 19.267], [5.519, 0.712, 21.682], [0.259, 2.504, 18.072], [8.264, 7.739, 19.33], [4.75, 7.501, 14.518], [1.737, 1.763, 15.631], [8.056, 9.175, 12.633], [5.555, 3.894, 15.327], [3.887, 3.96, 15.841], [7.264, 9.602, 18.418], [5.414, 2.591, 18.505], [9.277, 9.409, 19.964], [6.608, 3.895, 17.799], [3.352, 5.584, 15.681], [6.401, 8.568, 13.869], [7.047, 4.444, 16.115], [4.154, 9.498, 19.832], [6.395, 3.335, 13.856], [4.211, 0.933, 13.368], [8.002, 3.619, 14.845], [9.096, 2.223, 15.074], [10.251, 9.587, 15.445], [6.688, 9.29, 15.924], [6.71, 6.107, 16.478]]}, "structure_after_r2SCAN": {"cell_angstrom": [10.5, 10.5, 29.0], "elements": "O O O O O Si Si O Si Si Si O Si Si O O O Si O Si Si O O Si Si Si O O O O O Si O O O O O O O O Si O O O Si O O O O O O O O Si O O O Si Si O Si Si Si O Si O Si O O O O O Hf O O O Hf O Hf O O O O O O O Hf O O O Hf Hf O O O O Hf O O O O O O Hf Hf O Hf O Hf O O Hf O O Hf Hf O O Hf O Hf O Hf O Hf O Hf O O Hf O Hf O O Hf O O O O O O O Hf Hf O Al O O Al O Al O O O Lu Al O Al Lu O Al O O O", "tags": "10101100000011110010110100110001001100111010000101011100101101001011011021122222121211221221222121211111111222211122211221121112221212122121121111111111111111111111", "positions_angstrom": [[9.671, 7.687, 10.914], [6.463, 9.793, 5.486], [8.263, 6.123, 12.478], [7.145, 3.904, 5.867], [6.137, 4.508, 12.39], [9.204, 0.909, 9.234], [5.062, 9.721, 6.324], [4.737, 3.018, 6.41], [2.286, 0.317, 6.404], [1.471, 7.931, 7.673], [6.609, 5.971, 8.76], [3.157, 4.156, 8.14], [2.041, 6.378, 11.845], [9.612, 6.181, 11.5], [1.557, 8.227, 9.257], [3.011, 6.173, 13.156], [5.326, 6.929, 8.385], [5.747, 4.28, 6.602], [2.158, 7.99, 11.589], [3.699, 2.698, 7.6], [9.501, 9.203, 11.543], [4.26, 1.528, 11.485], [3.79, 0.089, 5.768], [3.43, 7.2, 14.387], [8.681, 3.822, 6.435], [6.807, 9.943, 8.754], [9.528, 10.167, 10.228], [4.193, 8.495, 10.294], [4.597, 8.189, 6.215], [6.177, 4.528, 8.153], [0.676, 4.201, 8.779], [3.495, 1.527, 10.112], [8.748, 3.639, 8.055], [8.982, 10.395, 5.547], [0.513, 5.975, 12.299], [6.962, 5.729, 10.248], [1.889, 9.407, 7.116], [8.011, 6.479, 8.039], [9.641, 2.295, 9.984], [7.57, 0.85, 9.077], [2.163, 4.173, 9.452], [4.516, 2.015, 8.819], [2.207, 8.239, 14.655], [9.978, 0.842, 7.764], [9.97, 1.032, 6.148], [5.452, 10.163, 7.864], [8.366, 7.775, 5.724], [2.349, 2.717, 10.154], [2.732, 6.909, 7.421], [0.334, 9.746, 12.394], [0.962, 0.732, 5.54], [5.514, 9.61, 12.434], [2.668, 0.034, 10.054], [2.614, 8.904, 10.288], [9.45, 2.54, 5.788], [2.49, 1.681, 7.278], [5.966, 7.223, 11.963], [7.912, 9.303, 6.065], [5.532, 8.643, 11.168], [6.661, 9.03, 10.071], [9.066, 6.73, 6.779], [6.786, 5.81, 11.804], [4.341, 6.862, 7.076], [4.889, 5.607, 6.17], [0.321, 10.789, 13.602], [9.337, 5.275, 6.097], [9.721, 3.785, 9.342], [9.923, 1.579, 13.348], [0.046, 7.358, 7.109], [2.392, 5.4, 10.549], [9.429, 4.94, 10.463], [7.828, 9.237, 7.699], [9.817, 10.051, 21.457], [9.591, 3.126, 19.285], [9.46, 4.868, 17.298], [0.43, 1.301, 21.177], [7.149, 8.301, 22.548], [5.998, 3.051, 22.987], [4.558, 3.049, 21.467], [3.189, 10.043, 22.93], [9.474, 8.232, 17.227], [0.745, 6.552, 22.993], [0.222, 2.999, 15.466], [5.998, 6.554, 22.987], [1.804, 7.939, 17.153], [9.784, 1.221, 17.506], [7.15, 4.802, 22.553], [3.188, 6.546, 22.941], [4.287, 4.381, 17.289], [0.431, 4.8, 21.18], [9.815, 3.052, 21.46], [3.105, 8.296, 18.786], [3.152, 1.3, 20.982], [5.678, 4.799, 21.171], [3.189, 3.042, 22.946], [1.5, 4.854, 17.368], [9.816, 6.552, 21.456], [9.533, 6.574, 19.314], [0.746, 3.049, 22.997], [1.771, 6.581, 19.235], [7.096, 2.844, 18.876], [4.385, 3.142, 19.383], [4.736, 8.328, 17.388], [5.448, 6.434, 17.174], [0.425, 6.576, 17.735], [4.956, 1.537, 17.492], [5.441, 10.132, 16.806], [5.679, 8.298, 21.162], [4.561, 6.547, 21.466], [3.155, 8.287, 20.981], [8.437, 3.055, 22.925], [8.764, 10.287, 16.212], [6.005, 1.743, 13.817], [3.121, 3.242, 14.618], [1.898, 8.297, 22.566], [1.896, 4.796, 22.573], [8.406, 4.801, 20.968], [1.84, 0.763, 14.139], [1.989, 9.689, 15.95], [8.405, 1.305, 20.968], [7.146, 1.302, 22.55], [2.017, 1.786, 16.833], [3.179, 1.323, 18.675], [8.437, 10.052, 22.918], [2.9, 4.768, 18.884], [2.266, 10.092, 18.038], [8.426, 1.283, 18.944], [3.153, 4.789, 20.989], [0.747, 10.049, 22.994], [4.562, 10.048, 21.459], [8.243, 1.454, 15.519], [1.898, 1.297, 22.568], [3.882, 10.344, 15.609], [0.434, 8.302, 21.172], [8.176, 4.801, 18.79], [5.998, 10.051, 22.98], [8.438, 6.555, 22.92], [4.31, 6.425, 19.08], [8.408, 8.299, 20.965], [1.856, 2.932, 19.049], [7.04, 6.759, 18.523], [5.676, 1.301, 21.165], [0.397, 3.045, 17.576], [8.351, 8.329, 18.84], [4.774, 8.014, 14.313], [1.83, 2.291, 15.134], [8.346, 9.156, 12.654], [5.655, 4.265, 15.004], [3.986, 4.416, 15.475], [7.374, 10.187, 18.003], [5.558, 3.176, 17.998], [9.434, 10.004, 19.456], [6.723, 4.564, 17.294], [3.757, 6.176, 15.684], [6.82, 8.257, 13.873], [7.224, 4.899, 15.578], [4.315, 10.062, 19.346], [6.382, 3.366, 13.657], [4.394, 0.678, 13.322], [8.063, 3.882, 14.403], [9.219, 2.559, 14.609], [10.467, 10.025, 15.089], [6.926, 9.58, 15.583], [6.874, 6.617, 15.635]]}, "run_times": ["melt and quench of 2 cells with the learned potential PET-MAD, 64 runs (164 atoms): 2,126 to 6,002 s each on 4 vCPUs (AMD EPYC, Intel Xeon).", "r²SCAN relaxation, 128 runs (164 atoms): 113 to 1,000 s each on 16 vCPUs (AMD EPYC, Intel Xeon).", "HSE06 single point, 4 runs (164 atoms): 379 to 558 s each on 16 vCPUs (AMD EPYC)."]}